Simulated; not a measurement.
{"formula": "AgBi3O2(PO4)2", "space_group": "P1", "property": "point defect", "of": {"defect": "Bi on Ag's site"}, "method": {"name": "HSE06 supercell at one k-point, with the atoms held where r²SCAN left them after a search in PBEsol, and corrected for its size", "program": "VASP 6.6.1, with our DFT code for the band gap and the permittivities, and pydefect 0.10.1 for the correction"}, "notes": ["Charges from +4 to +2 were calculated, in a supercell of 80 atoms whose images lie 10.8 Å apart. There, at one mean-value k-point, away from Γ, VASP relaxed ten defect structures with PBEsol, and then, with r²SCAN, the best at each charge that the defect held. A relaxation stops, often at its first step in the second functional, once it is predicted to gain under 4 meV more in the first or 8 meV in the second, and that gain is counted. One that runs out of steps may have up to 50 meV left. The size correction (after Kumagai and Oba) uses a static permittivity of 17 to 32 by axis.", "Only the nearest neighbours are listed, so longer bonds may be left out.", "In such a compound of Bi, HSE06's gap may be too wide as well as too narrow, and the levels' depths err with it.", "The remaining notes are on the crystal's structure and ground state.", "r²SCAN puts Cu's and Ag's filled d levels too high, so such a compound's gap is typically 0.8 to 1.5 eV too narrow, and can close.", "With spin–orbit coupling a gap in r²SCAN is usually too narrow, so it needn't be nearer the real one than the gap without."], "caution": "Some of these results are doubtful; see the notes after them.", "values": {"host_band_gap_eV": 3.72, "stable_charges": [2, 1, 0], "further_charges_may_be_stable": true, "transition_levels": [{"charges": "+2/+1", "above_valence_band_eV": 2.99, "below_conduction_band_eV": 0.73}, {"charges": "+1/0", "above_valence_band_eV": null, "below_conduction_band_eV": null}]}, "structure": {"cell": {"a": 5.673, "b": 6.636, "c": 6.885, "alpha": 105.64, "beta": 109.56, "gamma": 99.34}, "sites": [["Ag", "1a", 0, 0, 0], ["Bi", "1a", 0.18, 0.5857, 0.072], ["Bi", "1a", 0.4304, 0.1922, 0.7336], ["Bi", "1a", 0.7499, 0.4104, 0.327], ["P", "1a", 0.3911, 0.6506, 0.6555], ["P", "1a", 0.8098, 0.9665, 0.4295], ["O", "1a", 0.2112, 0.6411, 0.4251], ["O", "1a", 0.2132, 0.5123, 0.7303], ["O", "1a", 0.3527, 0.3189, 0.064], ["O", "1a", 0.5036, 0.8876, 0.8157], ["O", "1a", 0.5965, 0.0818, 0.4408], ["O", "1a", 0.6054, 0.5406, 0.6436], ["O", "1a", 0.6696, 0.7254, 0.2754], ["O", "1a", 0.8249, 0.3502, 0.0138], ["O", "1a", 0.9751, 0.0839, 0.3334], ["O", "1a", 0.9912, 0.9746, 0.6555]], "relaxed_in": "r²SCAN", "starting_structure": "a guess, made by putting other elements into another crystal's structure, and relaxing or resizing it with learned potentials"}, "ground_state": {"method": "r²SCAN", "program": "our DFT code", "energy_above_hull_meV_per_atom": 5, "magnetic_order": "none"}, "notes_on_the_results": {"notes": ["VASP then ran HSE06 on two of the defect's structures and on the perfect cell, with the atoms held. Those are the states that were stable in r²SCAN or might become so, and the hybrid hasn't tested any other charge. The valence-band top is the perfect cell's highest level, moved by r²SCAN's step from its k-point to the true top, and the gap of 3.7 eV is HSE06's by our DFT code. These values leave out spin–orbit coupling, which narrows the ground state's gap by 0.46 eV.", "As the Fermi level rises through the gap, the defect's charge goes from +2 to +1, then 0. (+2/+1) lies 2.99 eV above the valence-band top and 0.73 eV below the conduction-band bottom. (+1/0) isn't settled: at a charge of 0, a further electron may well be held like the one before it, but this method can't show by how much. It isn't known whether the defect can turn negative.", "Counting from the valence-band top, the study from r²SCAN's energies, in the same gap, has (+2/+1) at 2.61 eV; (+1/0) not settled. That study's energy at a charge of +1 isn't plain r²SCAN's, whose self-interaction tends to spread a carrier. The trapped electron's energy is taken from its orbital, as calculated in the same structure without that carrier.", "At a charge of +2, it has 5 O at 2.15 to 2.43 Å, where Ag had 5 O at 2.27 to 2.66 Å, and lies 0.3 Å off the site. At a charge of +1, with one unpaired electron and 56% of the atoms' spin on one Bi, it has 5 O at 2.16 to 2.50 Å, where Ag had 5 O at 2.27 to 2.66 Å.", "With self-interaction taken out, the study in r²SCAN traps an electron 1.11 eV from the conduction-band bottom, at a charge of +1. Methods can differ by half an eV or more on such a carrier, even on one structure."], "on_the_method": {"known_error": "This sort of defect wasn't checked systematically, but donors' levels deeper than 0.1 eV were 0.3 eV from measured ones on average, and anion vacancies' 0.5 eV."}}, "run_times": {"this_property": ["Our DFT code, r²SCAN single point (16 atoms, 48 k-points): 19 s on 4 vCPUs (AMD EPYC).", "Our DFT code, HSE06 single point with band energies (16 atoms, 48 k-points, bands at 3 k-points): 3.0 min on 16 vCPUs (AMD EPYC).", "Our DFT code, r²SCAN single point with band energies (16 atoms, 100 k-points, bands at 4 k-points): 12 s on 16 vCPUs (AMD EPYC).", "Our DFT code, r²SCAN DFPT Γ-point phonons, permittivity and Born charges with their ground state (16 atoms, 80 k-points, further k-points of its own for the field's response): 92 s on 16 vCPUs (AMD EPYC).", "pydefect, finite-size charge corrections, 20 runs: 3 to 5 s each on 4 vCPUs (AMD EPYC), summing to 69 s.", "Its runs, timed or not, include those on the perfect crystal, and the semilocal search for the defect's structures."]}}